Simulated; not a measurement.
{"film": "amorphous Ge₂As₃Se₅", "guest": "Cr", "charge": "0", "method": "Plane-wave PAW DFT in our DFT code, at Γ, in fixed periodic cells with one added atom of the guest. Many starts were proposed by a learned potential, and r²SCAN found every structure here, with a cutoff of 330 eV, coarse grids and a held total spin. Energies are single points at those structures, with a free spin and the program's search for lower electronic states, in r²SCAN, r²SCAN+rVV10 and PBEsol at 570 eV, and in HSE06 and DD-PBE0 at 510 eV. (The cutoffs are smooth, and the program's warnings quote their upper ends, 10% higher.) Another method may prefer another site, spin or path than r²SCAN's. DD-PBE0 is PBE0 with 1/ε∞ of exact exchange, here 0.14. A full shell with a wide gap was tested for a magnetic state only in r²SCAN. There is no spin–orbit coupling, and no thermal or zero-point term. A cell's highest filled and lowest empty Kohn–Sham levels are given where they lie at the guest, shifted for its images, which can put them outside the gap.", "cells": "The film is modelled by 6 periodic cells, with no surface, which were chosen from 10 for a low energy and a wide gap. First a learned NEP potential quenched them from the melt at a median rate of about 0.5 K/ps under 0.3 GPa, and the learned PET-MAD-S 1.6 annealed those. r²SCAN, in an earlier build of our DFT code, then aged each by keeping whichever of over 100 local disturbances lowered it, and r²SCAN+rVV10 relaxed it to zero stress. This record uses 2 of them.", "check_against_measurements": "This film and charge haven't been checked. In the method's main check, which it missed, singly charged ions' barriers in SiO₂ and As₂Se₃ were about a quarter too low. Six looser comparisons were from 56% too low to 31% too high, and four disputed or doubtful measurements were missed by factors of 2 to 9.", "known_errors": "Cells' barriers scatter by a median 21% of their mean. A missed chain leaves a barrier too high, and a missed site too low. Searched twice as hard from another seed, 11 barriers under 2.8 eV moved by a mean of 7% (37% at worst). Higher ones are usually too high: 11 moved by a mean of 12% (39% at worst), mostly downwards. The RPA, at r²SCAN's structures, differed from 113 full shells' barriers by a mean of 4%, and VASP's r²SCAN from 14 barriers by 1%. In cells four times as large, 9 barriers at charge +1 moved by a mean of 1.4%, and 3 other saddles weren't found again. Real films have rarer and deeper traps, and other defects, than a few small cells do.", "film_alone": {"atoms_in_a_cell": {"As": 30, "Ge": 20, "Se": 50}, "density_g_per_cm3": 4.48, "r²SCAN_permittivity_at_Γ_as_a_median_of_three_cells": {"static": 9.21, "optical": 6.99}, "gap_at_Γ_eV": {"r²SCAN": 1.32, "r²SCAN+rVV10": 1.31, "PBEsol": 1.06, "HSE06": 1.78, "DD-PBE0": 1.85}, "flaws_summed_over_these_cells": {"As with 4 bonds": 1, "Ge with 3 bonds": 2, "Ge with 2 bonds": 2, "Se with 3 bonds": 3, "Se with 1 bonds": 2}}, "definitions": "A cell's barrier is the highest top on the lowest chain of hops found that takes the guest from its lowest site to a site at least 10 Å away, and counts from the lowest site. The search, in r²SCAN, pulled the guest from the low sites in many directions, ran elastic bands between some of them, converged the saddles that mattered, and relaxed to both sides of each. The other methods were run only at the first site and r²SCAN's one or two highest tops, so they can miss their own highest. It's that atom's own barrier, with no field and no other defect. The charge is the whole cell's, and the barrier has no correction for its images. The film's strain energy is that of its atoms as they stand, with the guest taken away, over the untouched film. Its lasting change compares the last site with the first, each emptied and relaxed. Two of the film's atoms count as bonded up to 0.33 Å over their covalent radii's sum, unless both are Si, Ge, B or P and they share two or more N, O or C neighbours. A bond is listed as broken or made only if their distance also changes by over 0.5 Å, and a metal's contacts with metals, Si or Ge aren't listed.", "this_charge's_mean_energy_over_the_stablest_at_mid-gap_eV": {"r²SCAN": 0.0, "HSE06": 0.0}, "mean_barrier_eV": {"r²SCAN": 1.4, "r²SCAN+rVV10": 1.41, "PBEsol": 1.43, "HSE06": 1.51, "DD-PBE0": 1.44}, "methods_spread_percent_of_r²SCAN's": 8, "methods_agree_on_the_cells'_order": true, "rates": {"about": "log₁₀ of the rate a second of such a move, from each method's mean barrier, with an assumed prefactor of 10¹³ a second, no field, and the film and the charge unchanged. An error of 0.2 eV is 1.5 powers of ten at 400 °C.", "100 °C": {"r²SCAN": -5.9, "r²SCAN+rVV10": -6.0, "PBEsol": -6.3, "HSE06": -7.4, "DD-PBE0": -6.4, "r²SCAN's_slowest_and_fastest_cells": [-9.2, -2.5]}, "400 °C": {"r²SCAN": 2.5, "r²SCAN+rVV10": 2.4, "PBEsol": 2.3, "HSE06": 1.7, "DD-PBE0": 2.2, "r²SCAN's_slowest_and_fastest_cells": [0.7, 4.4]}}, "by_cell": {"cell 1": {"search": "225 pulls and 14 bands met 176 sites and 27 converged saddles, in 18,795 force calls, of which the last 2,586 gained little or nothing.", "barrier_eV": {"r²SCAN": 1.15, "r²SCAN+rVV10": 1.16, "PBEsol": 1.26, "HSE06": 1.33, "DD-PBE0": 1.28}, "r²SCAN": {"lowest_site": {"film's_bonds_changed": {"broken": {"As–Se": 1, "Ge–Se": 1}, "made": {"As–Se": 1, "Ge–Se": 1}}, "neighbours_Å": "Se 2.46, Se 2.52, As 2.54, Se 2.63", "guest's_Bader_charge_e": 1.01, "cell's_moment_μB": 4.0, "guest's_Hirshfeld_moment_μB": 3.77, "highest_filled_level": {"over_the_film's_valence_edge_eV": 0.11, "share_on_the_guest": 0.27}, "film's_strain_energy_eV": 1.29, "atoms_within_3.6_Å_of_the_guest_xyz": "Se -2.17 0.64 -0.97; Se 2.07 -0.77 1.21; As 0.07 1.96 1.62; Se -0.60 -2.51 -0.52; As 0.69 -2.76 1.51; As 0.97 0.31 3.20; Se -2.60 -0.92 1.93; Ge -2.20 1.41 2.26"}, "highest_top": {"distance_from_the_lowest_site_Å": 9.1, "film's_bonds_changed_since_then": {"broken": {"As–Se": 3, "Ge–Se": 1}, "made": {"As–Se": 2, "Ge–Se": 1}}, "neighbours_Å": "As 2.44, Se 2.54, Se 2.61, Ge 2.83", "guest's_Bader_charge_e": 0.95, "cell's_moment_μB": 4.0, "guest's_Hirshfeld_moment_μB": 3.98, "highest_filled_level": {"over_the_film's_valence_edge_eV": 0.68, "share_on_the_guest": 0.29}, "film's_strain_energy_eV": 0.85, "atoms_within_3.6_Å_of_the_guest_xyz": "As -2.33 -0.64 -0.36; Se 2.39 -0.38 0.76; Se 1.09 0.63 -2.29; Ge -1.32 0.23 2.49; Se -0.15 2.39 2.37"}, "hops": [{"top_eV": 0.99, "top_is": "the highest point of a pull or a band, as no saddle converged", "neighbours_at_the_top_Å": "Se 2.48, Se 2.56, Se 2.57, Se 2.60, Se 2.74", "next_site_eV": 0.68, "neighbours_there_Å": "Se 2.45, Se 2.53, Se 2.59, Se 2.64, Se 2.67, Se 2.97", "guest_moves_Å": 2.0, "film's_largest_move_Å": 2.0}, {"top_eV": 0.96, "neighbours_at_the_top_Å": "Se 2.46, Se 2.50, Se 2.55, Se 2.58, Se 2.67, As 2.87", "next_site_eV": 0.35, "neighbours_there_Å": "As 2.54, Se 2.55, Se 2.59, Se 2.62, Se 2.67, Se 2.72", "guest_moves_Å": 0.2, "film's_largest_move_Å": 1.1}, {"top_eV": 0.75, "top_is": "the highest point of a pull or a band, as no saddle converged", "neighbours_at_the_top_Å": "As 2.50, Se 2.62, Se 2.62, Se 2.65, Se 2.73", "next_site_eV": 0.27, "neighbours_there_Å": "Se 2.44, As 2.56, Se 2.59, Se 2.69, Se 2.74", "guest_moves_Å": 1.9, "film's_largest_move_Å": 1.0, "lesser_sites_passed": 2}, {"top_eV": 0.53, "neighbours_at_the_top_Å": "Se 2.45, Se 2.52, As 2.54, Se 2.59, Se 2.66, Se 3.06", "next_site_eV": 0.24, "neighbours_there_Å": "As 2.49, Se 2.50, Se 2.52, Se 2.53, Se 2.63, Ge 2.81", "guest_moves_Å": 1.5, "film's_largest_move_Å": 1.6, "lesser_sites_passed": 3}, {"top_eV": 1.04, "neighbours_at_the_top_Å": "Se 2.48, Se 2.52, Se 2.61, As 2.73, As 3.04", "next_site_eV": 0.34, "neighbours_there_Å": "Se 2.61, Se 2.63, As 2.65, Se 2.66, Se 2.92, Ge 2.98", "guest_moves_Å": 4.2, "film's_largest_move_Å": 0.9, "lesser_sites_passed": 2}, {"top_eV": 1.15, "neighbours_at_the_top_Å": "As 2.44, Se 2.54, Se 2.61, Ge 2.83", "next_site_eV": 0.6, "neighbours_there_Å": "As 2.52, Se 2.56, Se 2.59, Se 2.73, Se 2.89", "guest_moves_Å": 3.0, "film's_largest_move_Å": 0.8, "lesser_sites_passed": 1}], "film's_bonds_changed_at_the_end": {"broken": {"As–Se": 2, "Ge–Se": 1}, "made": {"As–Se": 2, "Ge–Se": 1}}, "lasting_change_in_the_film_eV": 0.06}}, "cell 2": {"search": "118 pulls and 13 bands met 117 sites and 12 converged saddles, in 8,586 force calls, of which the last 4,329 gained little or nothing.", "barrier_eV": {"r²SCAN": 1.65, "r²SCAN+rVV10": 1.66, "PBEsol": 1.59, "HSE06": 1.68, "DD-PBE0": 1.6}, "r²SCAN": {"lowest_site": {"film's_bonds_changed": {"broken": {"Se–Se": 1}}, "neighbours_Å": "Se 2.45, Se 2.56, Se 2.62, Se 2.63, Se 2.79", "guest's_Bader_charge_e": 1.08, "cell's_moment_μB": 4.0, "guest's_Hirshfeld_moment_μB": 3.68, "film's_strain_energy_eV": 1.51, "atoms_within_3.6_Å_of_the_guest_xyz": "Se 1.19 -2.10 -0.42; Se -1.23 -0.42 -2.20; Se -1.12 2.27 0.71; Se 2.02 0.77 1.49; Se -1.39 -1.17 2.12; As 2.01 1.07 -2.46; As 0.20 -2.39 -2.52"}, "highest_top": {"distance_from_the_lowest_site_Å": 11.0, "film's_bonds_changed_since_then": {"broken": {"As–Se": 1}, "made": {"As–Se": 1}}, "neighbours_Å": "Se 2.53, Se 2.59, As 2.68, Se 2.79, As 3.04, Se 3.06", "guest's_Bader_charge_e": 1.06, "cell's_moment_μB": 4.0, "guest's_Hirshfeld_moment_μB": 3.87, "lowest_empty_level": {"over_the_film's_valence_edge_eV": 0.48, "share_on_the_guest": 0.4}, "film's_strain_energy_eV": 2.16, "atoms_within_3.6_Å_of_the_guest_xyz": "Se -2.34 0.15 0.94; Se -0.40 1.65 -1.96; As -0.71 -0.89 2.43; Se 1.93 -1.87 -0.75; As -0.59 2.98 0.15; Se 2.01 2.27 0.42; Se -1.54 -3.16 -0.48"}, "hops": [{"top_eV": 0.97, "neighbours_at_the_top_Å": "Se 2.45, Se 2.62, Se 2.67, Se 2.76", "next_site_eV": 0.43, "neighbours_there_Å": "Se 2.44, Se 2.52, Se 2.53, Se 2.56, Se 2.94", "guest_moves_Å": 3.5, "film's_largest_move_Å": 0.6}, {"top_eV": 1.27, "neighbours_at_the_top_Å": "Se 2.42, Se 2.49, Se 2.50, Se 2.77, Ge 2.93", "next_site_eV": 0.23, "neighbours_there_Å": "Se 2.44, Se 2.45, Se 2.61, Se 2.67, Se 2.83, Ge 3.17", "guest_moves_Å": 2.9, "film's_largest_move_Å": 2.1, "lesser_sites_passed": 1}, {"top_eV": 1.62, "neighbours_at_the_top_Å": "Se 2.43, Se 2.60, As 2.63, Se 2.63, As 3.03", "next_site_eV": 0.82, "neighbours_there_Å": "Se 2.43, Se 2.49, As 2.58, Se 2.65", "guest_moves_Å": 3.1, "film's_largest_move_Å": 1.5, "lesser_sites_passed": 3}, {"top_eV": 1.16, "neighbours_at_the_top_Å": "Se 2.44, As 2.48, Se 2.48, Se 3.00", "next_site_eV": 0.84, "neighbours_there_Å": "Se 2.54, Se 2.55, Se 2.58, As 2.62, As 2.65", "guest_moves_Å": 1.9, "film's_largest_move_Å": 0.8}, {"top_eV": 1.52, "neighbours_at_the_top_Å": "As 2.47, As 2.57, Se 2.57, Se 2.58, Se 2.94, As 3.17", "next_site_eV": 1.34, "neighbours_there_Å": "Se 2.49, As 2.51, Se 2.54, As 2.62, Se 2.72", "guest_moves_Å": 2.4, "film's_largest_move_Å": 0.8, "lesser_sites_passed": 2}, {"top_eV": 1.65, "neighbours_at_the_top_Å": "Se 2.53, Se 2.59, As 2.68, Se 2.79, As 3.04, Se 3.06", "next_site_eV": 1.06, "neighbours_there_Å": "Se 2.60, Se 2.62, Se 2.62, As 2.69", "guest_moves_Å": 2.9, "film's_largest_move_Å": 0.9}], "film's_bonds_changed_at_the_end": {"broken": {"As–Se": 1}, "made": {"As–Se": 1}}, "lasting_change_in_the_film_eV": 0.35}}}, "doubts": ["Some of these results are doubtful; see the notes after them."], "notes_on_the_results": {"doubts": ["At the lowest site in cell 1, the guest binds to or undoes a flaw of the cell's own (As with 4 bonds, Ge with 2 bonds, Se with 1 bonds), which may hold some of the charge, and may be rarer in a real film."]}, "run_times": ["further relaxations at one charge, in r²SCAN at the searches' cutoff, in our DFT code, 2 runs (101 atoms): 321 to 336 s each on one H100.", "a stretch of the search for hops, in r²SCAN at the searches' cutoff, in our DFT code, 2 runs (101 atoms): 1,972 to 4,120 s each on one H100.", "bands that could complete a lower chain, in r²SCAN at the searches' cutoff, in our DFT code, 2 runs (101 atoms): 100 to 141 s each on one H100.", "single points in r²SCAN, with the search for lower states, in our DFT code, 8 runs (100 to 101 atoms): 156 to 4,005 s each on 8 vCPUs (AMD EPYC 9755).", "single points in r²SCAN, then r²SCAN+rVV10, then PBEsol, with the search for lower states, in our DFT code, 6 runs (101 atoms): 671 to 1,053 s each on 8 vCPUs (AMD EPYC 9755).", "single points in HSE06, then DD-PBE0, with the search for lower states, in our DFT code, 6 runs (101 atoms): 55 to 60 s each on one H100.", "relaxations of the film with the guest taken out, in r²SCAN at the searches' cutoff, in our DFT code, 2 runs (100 atoms): 854 to 1,589 s each on 4 vCPUs (AMD EPYC 9755)."]}